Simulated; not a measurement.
{"formula": "Ag2VF6", "space_group": "P4_2/mnm", "property": "surface energy and band edges", "of": {"face": "(1 0 1)", "termination": "Ag, with F at 0.13 Å beneath it as cut"}, "method": {"name": "r²SCAN+U (U = 1 eV on V) on a slab", "program": "dft", "known_error": "Magnets with a gap are untested, and on ten faces of other crystals ionisation energies were on average 0.8 eV too low in r²SCAN and 0.4 eV off in HSE06, and up to 1.7 and 1.1 too low. No slab in those tests had a U."}, "notes": ["The slab was started in the crystal's magnetic order, and no other was tried at the face.", "The moments are sizes, for each element's outermost atoms, however deep those lie. Each is within a sphere whose radius is about 0.4 of its atom's shortest bond, so a change in that bond at the face changes the value by that alone.", "The cut breaks 13.5 Ag–F (2.36 to 2.47 Å) bonds per nm², for the two new faces together.", "In the slab's middle, the orbitals that have a U started from the crystal's own filling. Near its faces they went on from a thinner slab's, which had started from that too. The free atoms were slightly shaken. The outer ions' other fillings weren't searched, and one may lie lower.", "The slab is bare and stoichiometric. A learned potential (PET-OMat) chose its cut and starting positions, from which r²SCAN+U relaxed it, with its middle held. A reconstruction may have been missed.", "The remaining notes are on the crystal's structure and ground state.", "In our tests on five chlorides and bromides, the gap in r²SCAN with a U was up to 1.5 eV too narrow. We have tested no fluoride, whose gap may be several eV too narrow.", "r²SCAN+U can choose the wrong magnetic order, or give one to a crystal that really has none.", "A U can give moments to a compound with one d electron that really has none, as it does the metal SrVO₃, and VO₂, whose ions really pair."], "caution": "Some of these results are doubtful; see the notes after them.", "values": {"surface_energy_J_per_m2": 0.23, "ionisation_energy_eV": 6.89, "electron_affinity_eV": 5.68, "gap_at_face_eV": 1.21, "tensile_surface_stress_averaged_over_directions_N_per_m": 0.1, "outer_atoms_move_out_from_slab_middle_A": {"Ag": {"least": -1.18, "greatest": -0.72}}, "moment_within_spheres_of_topmost_atoms_μB": {"V": 0.78}, "their_moment_within_spheres_in_the_crystal_μB": {"V": 0.79}}, "structure": {"cell": {"a": 5.137, "c": 10.299}, "sites": [["Ag", "4e", 0, 0, 0.3385], ["V", "2a", 0, 0, 0], ["F", "4f", 0.2487, 0.2487, 0], ["F", "8j", 0.3218, 0.3218, 0.3678]], "relaxed_in": "r²SCAN+U (U = 1 eV on V)", "starting_structure": "a calculated one from the Open Quantum Materials Database", "slab": {"atoms": 90, "thickness_A": 23.0, "surface_cell": {"a": 5.14, "b": 11.51, "gamma": 90.0}}}, "ground_state": {"method": "r²SCAN+U", "program": "dft", "energy_above_hull_meV_per_atom": 8, "magnetic_order": "antiferromagnetic", "kind_of_order_is_decided_in_this_method": false}, "notes_on_the_results": {"notes": ["Relaxing moves Ag atoms by up to 1.2 Å, so the values are of a face that has rearranged, and may no longer end as it was cut.", "A calculation of the band edges in HSE06 failed.", "The remaining notes are on the crystal's structure and ground state.", "The crystal lies 8 meV per atom above another structure of this formula, one from our own calculations in space group P-1.", "The magnetic order is undecided, since the lowest states are too close to rank with confidence.", "The gap depends on the order: in r²SCAN+U and on the same k-points, another state, with a net moment of 1.0 μB per formula unit, has a gap that is 0.08 eV narrower."]}, "run_times": {"this_property": ["The learned potential PET-OMat, first guess at the structure, which DFT may not use (18 atoms): 11 s on 4 vCPUs (AMD EPYC).", "The learned potential PET-OMat, screening and relaxations of candidate slabs, 4 runs: from 58 s (at most 96 atoms, 1 face) to 9.3 min (at most 96 atoms, 12 faces) on 16 vCPUs (AMD EPYC), summing to 18 min.", "r²SCAN+U relaxation in a fixed cell, 8 runs (spin-polarised): from 34 s (18 atoms, 48 k-points, 6 steps) to 19 min (54 atoms, 6 k-points, cell with vacuum, 35 steps) on 16 vCPUs, summing to 35 min.", "r²SCAN+U single point, 4 runs (18 atoms, spin-polarised): from 17 s (42 k-points) to 28 s (48 k-points) on 4 vCPUs (AMD EPYC), summing to 89 s.", "r²SCAN+U single point, 6 runs (spin-polarised, cell with vacuum): from 14 s (18 atoms, 16 k-points) to 2.2 min (90 atoms, 8 k-points) on 16 vCPUs, summing to 5.5 min.", "r²SCAN+U single point with band energies, 2 runs (spin-polarised, cell with vacuum): 1.7 min (36 atoms, 16 k-points, bands at 38 k-points) and 4.3 min (90 atoms, 8 k-points, bands at 22 k-points) on 16 vCPUs (AMD EPYC).", "r²SCAN+U single point with band energies (18 atoms, 32 k-points, bands at 1 k-point, spin-polarised): 16 s on 4 vCPUs (AMD EPYC).", "HSE06 single point with band energies (18 atoms, 32 k-points, bands at 4 k-points, spin-polarised): 58 s on 16 vCPUs (AMD EPYC).", "HSE06 single point, unfinished (54 atoms, 6 k-points, spin-polarised, cell with vacuum): 10 h on 16 vCPUs (AMD EPYC).", "HSE06 single point (18 atoms, 9 k-points, spin-polarised, cell with vacuum): 5.1 min on 16 vCPUs (AMD EPYC).", "Together these used 179 vCPU-hours.", "These runs were for 3 cuts of its faces together."]}}